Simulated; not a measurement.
{"formula": "Rb2CaBrCl3", "space_group": "Immm", "property": "refractive index and optical absorption", "method": {"name": "r²SCAN+rVV10 by independent particles, moved to HSE06's gap, without excitons, local fields, phonons or spin–orbit coupling", "program": "dft", "known_error": "In our tests on 54 crystals with direct gaps over 1.2 eV, it missed the refractive index measured below the gap by 3% on average, while Abbe numbers were about a quarter too high, and absorption near the edge was often only half the measured."}, "notes": ["The onsets rest on HSE06's gap, which is too narrow in such halides, and leave out excitons, which lower a real edge and so take back part of that error. In our tests on five, that gap lay from 1.5 eV under the measured edge of absorption to 0.3 above it.", "The remaining notes are on the crystal's structure and ground state.", "The gap of a halide in r²SCAN+rVV10 is typically 25 to 35% too narrow, by our tests."], "values": {"refractive_index_at_long_wavelengths": 1.59, "electronic_permittivity": 2.54, "refractive_index_at_589_nm": 1.61, "refractive_index_at_589_nm_by_polarisation": {"along a": 1.61, "along b": 1.62, "along c": 1.61}, "birefringence_at_long_wavelengths": 0.009, "birefringence_at_589_nm": 0.01, "abbe_number": 43, "onset_of_direct_absorption_at_1_per_μm_eV": 6.19, "onset_above_band_gap_eV": 0.2, "onset_of_direct_absorption_at_10_per_μm_eV": 6.99, "direct_absorption_at_589_nm_per_μm": 0, "efficiency_of_an_ideal_solar_cell_0.5_μm_thick_by_direct_absorption_percent": 0.0}, "structure": {"cell": {"a": 5.303, "b": 5.56, "c": 16.416}, "sites": [["Rb", "4i", 0, 0, 0.3573], ["Ca", "2a", 0, 0, 0], ["Br", "2d", 0.5, 0, 0.5], ["Cl", "2b", 0, 0.5, 0.5], ["Cl", "4i", 0, 0, 0.1642]], "relaxed_in": "r²SCAN+rVV10", "starting_structure": "a calculated one from the Alexandria database"}, "ground_state": {"method": "r²SCAN+rVV10", "program": "dft", "energy_above_hull_meV_per_atom": 59, "magnetic_order": "none"}, "notes_on_the_results": {"notes": ["Every transition is moved up by 0.71 eV, which makes the least direct gap 6.13 eV, as in HSE06. The band gap in HSE06 is 5.98 eV, and without phonons nothing is absorbed between the two.", "The transition across r²SCAN+rVV10's least direct gap, at Γ, is allowed: its Kane energy 2|p|²/m is 1.85 eV, as a mean over polarisations (0.00 along a, 5.6 along b and 0.00 along c). Another strong transition lies only 0.07 eV higher, and isn't counted.", "The polarisations' onsets lie close together: their spread, from where one reaches 1 per μm to where all do, is 0.07 eV.", "Up to 13 eV, the mean ε₂, smoothed by 0.1 eV, has peaks of 3.1 at 7.7 eV, 2.9 at 8.4 eV, 3.1 at 9.6 eV and 3.4 at 10.3 eV."]}, "run_times": {"this_property": ["HSE06 single point with band energies (7 atoms, 32 k-points, bands at 5 k-points): 14 s on 16 vCPUs (Intel Xeon).", "r²SCAN+rVV10 single point with independent-particle optics (7 atoms, 72 k-points, 75 bands, k·p interpolation between the k-points): 51 s on 4 vCPUs (Intel Xeon).", "r²SCAN+rVV10 single point with independent-particle optics (7 atoms, 72 k-points, 1 k-point for the optics, 28 empty bands): 33 s on 4 vCPUs (Intel Xeon).", "Together these used 9.3 vCPU-minutes."]}}